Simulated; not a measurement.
{"film": "amorphous InGaZnO₄ of low density (4.75 g/cm³)", "defect": "one N in place of an O", "series": "N atoms in place of O in amorphous InGaZnO₄ of low density (4.75 g/cm³), from site to site", "method": "Plane-wave PAW DFT in our DFT code, at the one k-point (¼, ¼, ¼) and at the film's own fixed lattice. r²SCAN found the structures, with the middle of a smooth cutoff at 330 eV in the searches and then at 540 eV. HSE06, DD-PBE0 and HISS are single points at those structures, at 510 eV. DD-PBE0 has 1/ε∞ = 0.337 of exact exchange, by the film's calculated ε∞, and HISS is a double range-separated hybrid. An even number of electrons was relaxed without spin, and then tested for a lower magnetic state in r²SCAN, but not in the hybrids. \"HSE06, relaxed\" is no single point, but has each structure converged again in HSE06. At each charge DFT relaxed starting structures about the site. Where a first round of those gave a form of the wanted sort, with an even number of electrons, a learned potential proposed more. The lowest form of that sort was taken, which needn't be the lowest in the cell. Where hops were searched, it then settled, step by step, into any lower minimum that it reaches with its charge kept, either over less than 0.2 eV or, if that minimum is no hop away, by a way no higher than its lowest hop. The film wasn't annealed about it. At −1 it's the ion N³⁻ at the chosen O's site, or within 2.5 Å of it. At 0 that N has one hole, and at +1 it's bonded to a neighbouring O, wherever the two then lie. A lone N with two holes, or one that is bonded to several O, wasn't searched. A single hole counts as trapped if two atoms have at least 0.45 of its spin in r²SCAN, by Hirshfeld's moments. r²SCAN tends to spread a hole, and to distort the film too little about it. It may find none where a hybrid would, and the hybrids' single points may bind one too weakly. That, or a missed form, would make the correlation energy U too low. A formation energy has the Fermi level at the same method's conduction edge, counts N from ½N₂ and O from ½O₂ at rest, and has Kumagai and Oba's correction for a charge's images. A level (q/q′) is the Fermi level at which those charges' lowest forms tie. Unless they say otherwise, levels are counted from the same method's conduction edge in the perfect cell, with its atoms at rest, so a positive one is in the band. The valence edge is that cell's highest filled level, and a level under it means that the holes would rather be in the band. Two charges' forms may lie at different places, and what is calculated from both then includes the energy of that move. The edges are from a 2×2×2 mesh through Γ. Electrons that spread over more than a quarter of the atoms are the band's, and give no value. Atoms' charges and spins, lengths and harmonic wavenumbers are r²SCAN's, the last with all but the defect's own atoms held. A free energy adds the ideal gases, those atoms' modes and an O₂'s spin states, less the chosen O's three modes for each O of the film that those atoms include or replace, and no other change in the film's vibrations or edges. To see whether the glass itself had relaxed, each of r²SCAN's forms was undone and relaxed, which can miss a gain. A form one hop away wasn't, and may include one. It's the end of a hop that was recorded, and others may end lower. In, Ga and Zn count as bonded to O, F or N within 2.65, 2.35 and 2.5 Å, and to Cl within 0.35 more. Two anions are bonded within 2.1 Å, or 2.3 with Cl. A metal's count of O leaves out an added O₂. Its bond to O is broken or made if it passes that length by 0.15 Å on both sides. Coordinates are in Å from the middle of the defect's anions, or from the O that has most of a lone hole, as are a form's distances to the chosen site and to other forms. The film's change leaves out any atom that is added or taken out, with its bonds.", "film's_making": "The film is modelled by 8 cubic, periodic and stoichiometric cells of 168 atoms, with no surface and no hydrogen of their own. A learned potential cooled each from a melt, at 10 K/ps from 1,900 to 700 K, in a swollen box that it then released, which left it less dense, with wider voids. r²SCAN relaxed the cells to zero pressure, though a cube keeps a shear stress of about 1 GPa, and aged them: it put a vacancy (neutral, and +2) or a proton at each O, or a hydride beside each metal atom, relaxed, undid that and relaxed again, and kept any form that was over 0.04 eV lower with no O–O or metal–metal bond. A wider search can still find lower ones. A sputtered or ALD film isn't made so, and its structure may differ.", "known_errors": "At 30 sites of ten such defects in three compositions, r²SCAN's search was repeated with up to twice the starts and other random shakes. Of their 55 forms, 51 kept their energy within 0.05 eV. The other four differed by 0.3 to 0.5 eV (20 to 35% of r²SCAN's mean gap), two each way, so a search can miss a lower form. In cells four times as large, relaxed again in r²SCAN at the lower cutoff and with no new search, 55 formation energies moved by 0.13 eV, and 39 levels by 0.12 (root mean squares; both about 9% of that gap). Those of charged added O, of two holes and of two trapped electrons moved by up to 0.5. At the same structures, 16 r²SCAN levels differed in VASP by 0.04 eV, and 47 formation energies by 0.08 (root mean squares; 3 and 6% of that gap). From each method's conduction edge, 27 two-electron levels of added O, and of N, F or Cl in an O's place, lay on average 0.60 eV higher in r²SCAN than in the RPA with G₀W₀'s edge, and 0.42 higher in HSE06 (20 and 14% of G₀W₀'s gap). DD-PBE0's and HISS's differed from the RPA's by 2 and 4% of it (root mean squares).", "lab_check": "No energy or level of this defect in an amorphous film was compared with a measurement, so those and their trends with composition are unchecked. In crystals, the enthalpies of making Zn₃N₂, GaN and InN from their metals' oxides and N₂, with O₂ given off, were compared with measured ones, at 298 K and with r²SCAN's harmonic modes. HSE06's were 8% too low (0.39 eV for each N; a root mean square), which misses our bar of 0.2 eV, DD-PBE0's 8%, r²SCAN's 6% and HISS's 3%. HSE06's changes between metals were off by 22% of the measured changes, within our bar of 50%. In crystalline ZnO, the (0/−1) level's depth under the conduction edge was compared with a measured optical threshold. HSE06's was 45% too shallow (0.95 eV), which misses our bar of 0.3 eV, r²SCAN's 72%, DD-PBE0's 30% and HISS's 27%, though a threshold can overstate a level's depth. There HSE06 puts most of the neutral form's hole on N, as is observed. The level's change between oxides is unchecked. HSE06's gap of amorphous InGaZnO₄ is 21% under measured ones, and DD-PBE0's and HISS's are 8 to 9% over.", "cell": {"atoms": "In24 Ga24 Zn24 O96", "side_Å": 13.71, "film's_density_g/cm³": 4.75}, "site": "cell 4, site 166 (GaZn3), an O that was chosen at random, apart from its cell's others", "that_O_in_the_perfect_film": {"its_metals_(and_how_many_O_each_has)": "Ga at 1.86 Å (4 O), Zn at 1.96 Å (4 O), Zn at 2.00 Å (4 O), Zn at 2.07 Å (4 O)", "Bader_charge_e": -1.29, "electron's_potential_energy_over_the_mean_at_O_eV": -0.28, "atoms_within_3.5_Å_of_it_xyz": "O 0.00 0.00 0.00; Ga 1.33 1.15 -0.59; Zn 0.49 -1.52 1.13; Zn -1.29 1.19 0.97; Zn -0.12 -0.67 -1.95; O 1.20 0.71 -2.38; O 2.87 0.89 0.33; O -0.73 -2.93 0.33; O -1.42 2.72 -0.26; O 1.21 -2.11 -1.97; O -2.47 0.09 2.00; O -0.22 2.48 2.05; O 0.06 -1.38 2.96; O 1.22 2.99 -0.79; O 2.44 -2.11 0.94"}, "cell's_gap_eV": {"r²SCAN": 1.08, "HSE06": 2.24, "DD-PBE0": 3.78, "HISS": 3.04, "HSE06, relaxed": 2.31}, "calculated_static_permittivity_in_the_correction": 8.0, "charges": [{"charge": "+1", "starting_structures": "33, of which 1 shared their charge with a band, or had no bond to hold it", "it_is": "N bonded to an O", "bonds": ["O–N at 1.506 Å"], "its_anions": [{"atom": "O", "its_metals_(and_how_many_O_each_has)": "Zn at 1.89 Å (4 O), In at 2.20 Å (5 O)", "Bader_charge_e": -0.86}, {"atom": "N", "its_metals_(and_how_many_O_each_has)": "Ga at 1.88 Å (3 O), Zn at 1.99 Å (3 O), Zn at 2.00 Å (3 O), Zn at 2.46 Å (4 O)", "Bader_charge_e": -0.93}], "from_the_chosen_site_Å": 0.92, "film's_change": {"furthest_move": "Ga by 1.41 Å", "move_over_0.5_Å": "1 Ga, 4 O and 1 Zn", "bonds_broken": "2 Ga–O", "bonds_made": "1 Ga–O and 1 Zn–O"}, "atoms_within_3.5_Å_xyz": "O 0.06 0.10 -0.74; N -0.06 -0.10 0.74; Zn -0.58 -1.64 -1.11; Ga 1.16 1.14 1.46; Zn -1.52 0.81 1.73; Zn 0.32 -1.83 1.68; In 0.60 1.94 -1.83; O 1.10 2.56 0.19; O 1.08 -2.64 -1.33; O 2.84 0.50 1.35; O -1.02 -3.01 0.52; O -1.66 2.62 0.95; O 0.05 1.58 2.91", "its_own_atoms'_wavenumbers_cm⁻¹": [830, 638, 575, 514, 332, 136], "highest_filled_Kohn–Sham_level,_where_it's_over_the_valence_edge_and_lies_at_the_defect,_from_the_conduction_edge_eV": {"HSE06": -2.07, "DD-PBE0": -3.57, "HSE06, relaxed": -2.01}, "formation_energy_eV": {"r²SCAN": 6.29, "HSE06": 6.48, "DD-PBE0": 7.27, "HISS": 7.13, "HSE06, relaxed": 6.51}, "of_which_the_images'_correction_in_r²SCAN_eV": 0.17, "to_add_for_a_free_energy_eV": {"against": "1 bar of N₂ and 0.2 bar of O₂"}}, {"charge": "0", "starting_structures": "7, of which 1 shared their charge with a band, or had no bond to hold it", "its_anions": [{"atom": "N", "its_metals_(and_how_many_O_each_has)": "Ga at 1.88 Å (3 O), Zn at 1.94 Å (3 O), Zn at 1.98 Å (3 O), Zn at 2.00 Å (3 O)", "Bader_charge_e": -1.31, "spin": 0.45}], "atoms_with_at_least_0.1_of_the_hole's_spin": [{"atom": "N", "its_metals_(and_how_many_O_each_has)": "Ga at 1.88 Å (3 O), Zn at 1.94 Å (3 O), Zn at 1.98 Å (3 O), Zn at 2.00 Å (3 O)", "Bader_charge_e": -1.31, "spin": 0.45, "is_the_defect's_own_atom": true}, {"atom": "O", "its_metals_(and_how_many_O_each_has)": "Ga at 1.89 Å (3 O), Zn at 1.96 Å (3 O), In at 2.07 Å (5 O)", "Bader_charge_e": -1.18, "spin": 0.19, "from_the_first_Å": 2.68, "is_the_defect's_own_atom": false}], "from_the_chosen_site_Å": 0.06, "film's_change": {"furthest_move": "O by 0.15 Å"}, "atoms_within_3.5_Å_xyz": "N 0.00 0.00 0.00; Ga 1.38 1.20 -0.44; Zn 0.55 -1.51 1.08; Zn -1.26 1.25 0.87; Zn -0.12 -0.65 -1.88; O 1.24 0.70 -2.26; O -2.39 0.17 1.99; O -0.65 -3.04 0.39; O 1.20 -2.11 -1.99; O 2.97 0.94 0.37; O -1.37 2.84 -0.30; O -0.20 2.52 2.01; O 0.12 -1.39 2.92; O 1.30 3.02 -0.76; O 2.52 -2.09 0.94", "formation_energy_eV": {"r²SCAN": 4.74, "HSE06": 5.04, "DD-PBE0": 5.18, "HISS": 5.29, "HSE06, relaxed": 4.99}}, {"charge": "−1", "starting_structures": "21", "it_is": "a nitride ion", "its_anions": [{"atom": "N", "its_metals_(and_how_many_O_each_has)": "Ga at 1.85 Å (3 O), Zn at 1.90 Å (3 O), Zn at 1.92 Å (3 O), Zn at 1.95 Å (3 O)", "Bader_charge_e": -1.55}], "from_the_chosen_site_Å": 0.09, "film's_change": {"furthest_move": "O by 0.23 Å"}, "atoms_within_3.5_Å_xyz": "N 0.00 0.00 0.00; Ga 1.36 1.14 -0.55; Zn 0.48 -1.42 1.16; Zn -1.19 1.18 0.93; Zn -0.11 -0.61 -1.85; O 1.34 0.74 -2.40; O 2.96 0.93 0.33; O 1.27 -2.07 -1.96; O -1.36 2.83 -0.25; O -0.65 -3.07 0.50; O -2.42 0.19 2.09; O -0.23 2.57 2.08; O 0.11 -1.40 3.01; O 1.32 3.01 -0.75; O 2.52 -2.08 0.98", "its_own_atoms'_wavenumbers_cm⁻¹": [717, 623, 511], "highest_filled_Kohn–Sham_level,_where_it's_over_the_valence_edge_and_lies_at_the_defect,_from_the_conduction_edge_eV": {"r²SCAN": -0.42, "HSE06": -1.38, "DD-PBE0": -2.83, "HISS": -2.08, "HSE06, relaxed": -1.45}, "formation_energy_eV": {"r²SCAN": 4.11, "HSE06": 3.95, "DD-PBE0": 3.42, "HISS": 3.83, "HSE06, relaxed": 3.91}, "of_which_the_images'_correction_in_r²SCAN_eV": 0.18, "to_add_for_a_free_energy_eV": {"against": "1 bar of N₂ and 0.2 bar of O₂", "100 °C": -0.04}}], "between_the_charges'_forms_in_r²SCAN_Å": {"+1 and 0": 1.0, "+1 and −1": 0.9, "0 and −1": 0.0}, "levels_from_the_conduction_edge_eV": {"(+1/−1)": {"r²SCAN": -1.09, "HSE06": -1.27, "DD-PBE0": -1.92, "HISS": -1.65, "HSE06, relaxed": -1.3}, "(+1/0)": {"r²SCAN": -1.55, "HSE06": -1.44, "DD-PBE0": -2.09, "HISS": -1.84, "HSE06, relaxed": -1.51}, "(0/−1)": {"r²SCAN": -0.63, "HSE06": -1.09, "DD-PBE0": -1.76, "HISS": -1.46, "HSE06, relaxed": -1.08}}, "those_levels_over_the_valence_edge_eV": {"(+1/−1)": {"r²SCAN": -0.01, "HSE06": 0.97, "DD-PBE0": 1.85, "HISS": 1.39, "HSE06, relaxed": 1.01}, "(+1/0)": {"r²SCAN": -0.47, "HSE06": 0.8, "DD-PBE0": 1.69, "HISS": 1.2, "HSE06, relaxed": 0.79}, "(0/−1)": {"r²SCAN": 0.45, "HSE06": 1.15, "DD-PBE0": 2.02, "HISS": 1.58, "HSE06, relaxed": 1.23}}, "correlation_energy_U,_the_second_electron's_level_less_the_first's_eV": {"r²SCAN": 0.92, "HSE06": 0.34, "DD-PBE0": 0.33, "HISS": 0.38, "HSE06, relaxed": 0.43}, "stablest_of_these_charges_at_the_conduction_edge,_before_any_hop": {"r²SCAN": "−1", "HSE06": "−1", "DD-PBE0": "−1", "HISS": "−1", "HSE06, relaxed": "−1"}, "those_methods_agree_on_it": true, "notes": ["In r²SCAN the level (+1/−1) is under the valence edge, so that charge's holes would rather be in the band.", "In r²SCAN the level (+1/0) is under the valence edge, so that charge's holes would rather be in the band."], "note_on_the_runs": "A run of rough relaxations has up to four, with the time of all and the steps of the longest.", "run_times": ["rough r²SCAN relaxations of a search, in our DFT code, 31 runs (168 atoms): 113 to 3,657 s each on 4 vCPUs (AMD EPYC, Intel Xeon).", "relaxations with a learned potential, and not DFT, 2 runs (168 atoms): 5 to 7 s each on one shared H100.", "r²SCAN relaxation and single point, in our DFT code, 3 runs (168 atoms): 418 to 892 s each on 8 vCPUs (Intel Xeon).", "single points in HSE06, DD-PBE0, HISS, with the search for lower states, in our DFT code, 4 runs (168 atoms): 44 to 150 s each on one H100.", "HSE06 relaxation and single point, in our DFT code, 4 runs (168 atoms): 24 to 81 s each on one H100.", "r²SCAN force constants by finite differences, in our DFT code, 3 runs (168 atoms): 276 to 471 s each on 8 vCPUs (AMD EPYC, Intel Xeon).", "the molecule N₂ in each method, with its modes, in our DFT code (2 atoms): 230 s on 8 vCPUs (AMD EPYC).", "the molecule O₂ in each method, in our DFT code (2 atoms): 75 s on one H200.", "rough r²SCAN relaxations of a search, in our DFT code (168 atoms): 8 s on one H200.", "r²SCAN relaxation and single point, in our DFT code (168 atoms): 14 s on one H200.", "single points in r²SCAN, HSE06, DD-PBE0, HISS, with the search for lower states, in our DFT code (168 atoms): 135 s on one H200.", "single points in HSE06, with the search for lower states, in our DFT code (168 atoms): 42 s on one H200."]}